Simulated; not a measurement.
{"material": "amorphous Ge₀.₆Hf₀.₄O₁.₂₂N₀.₅₂ on 4H-SiC", "family": "amorphous insulators on GaN and silicon carbide", "design": {"channel": "4H-SiC", "host": "Ge", "guest": "Hf", "share": 0.4, "nitrogen": 0.3}, "what": "one periodic stack of amorphous Ge₀.₆Hf₀.₄O₁.₂₂N₀.₅₂ and 4H-SiC(0001), with two interfaces", "formula": "Hf16C120Ge24H24N24O56Si120", "method": "Quenched from the melt with the learned potential PET-MAD, and partly relaxed in r²SCAN with the channel's inner planes held. The barriers use this stack's line-up, HSE06 edges for the channel, and dielectric-dependent PBE0 edges for the vibrating glass. The channel is two mirrored halves, whose backs are capped with hydrogen and face each other across a gap.", "check_against_measurements": {"summary": "Barriers for holes were compared with 18 photoemission values from three groups, mostly of simple oxides on GaN. A change of insulator within one group's values was 0.63 eV off, against 1.03 eV for predicting no change, but among the metal oxides alone it was hardly better than predicting no change. Barriers for electrons failed the same check (1.6 eV off, no better than no change), and oxynitrides, the interface's own dipole and the other properties are unchecked.", "properties": {"barrier for holes": {"bar": "missed, with an error in a change of 0.63 eV, where 0.5 was allowed and predicting no change gives 1.03", "least_change_taken_as_resolved": "0.65 eV"}}, "failed": {"barrier for electrons": "an error in a change of 1.63 eV, against a bar of 0.50 and 1.60 for predicting no change"}}, "known_limit": "Against 12 measured cases on GaN and SiC, ten of this method's conduction edges were within about 0.8 eV, as often high as low. MgO's was about 3 eV too low, and that of an oxide of Al and Ti 1.5 eV too high. So a change in the barrier for electrons between insulators was no better than predicting none.", "caveats": ["By our own rule, a cell is partly crystallised if its cations' strongest Bragg peak is over half a perfect crystal's. Glassy ones have 0.15 to 0.4 of it, and some lie between.", "The hybrid's gaps of these glasses can miss those of real films by about 2 eV either way. Silica's is 9.9 eV against a measured 8.9 (Afanas'ev and Stesmans, 2000), and MgO's barriers on GaN are 2.3 eV for holes and 0.1 for electrons, against a measured 1.2 and 2.8 (Supardan and colleagues, 2019)."], "quench_ps": 13.8, "partly_crystallised": false, "strongest_bragg_peak_of_the_cations": 0.251, "barriers_ev": {"electrons": 0.424, "holes": 1.176}, "r2scan_gap_at_one_k_point_ev": 0.035, "largest_force_left_ev_angstrom": 0.457, "structure_from_learned_potential": {"lattice_angstrom": [[9.228, 5.328, 0.0], [-9.228, 5.328, 0.0], [0.0, 0.0, 46.944]], "sites_fractional": [["Si", 0.0017, 0.5065, 0.5834], ["Si", 0.1647, 0.8362, 0.5853], ["Si", 0.0013, 0.0071, 0.5823], ["Si", 0.1667, 0.3399, 0.5841], ["Si", 0.3335, 0.672, 0.5826], ["Si", 0.3349, 0.1753, 0.584], ["Si", 0.5024, 0.5057, 0.5837], ["Si", 0.6669, 0.8408, 0.5832], ["Si", 0.5015, 0.0039, 0.5841], ["Si", 0.6695, 0.3377, 0.5838], ["Si", 0.8338, 0.6728, 0.5861], ["Si", 0.8315, 0.1693, 0.5833], ["C", 0.1671, 0.6722, 0.5697], ["C", 0.3332, 0.0046, 0.5722], ["C", 0.1684, 0.1742, 0.5701], ["C", 0.3345, 0.5034, 0.5704], ["C", 0.4999, 0.8378, 0.5698], ["C", 0.5031, 0.3392, 0.5705], ["C", 0.6679, 0.6724, 0.571], ["C", 0.8337, 0.0048, 0.5695], ["C", 0.6665, 0.1704, 0.5699], ["C", 0.8347, 0.5062, 0.571], ["C", 0.9999, 0.8377, 0.5709], ["C", 0.9995, 0.337, 0.5709], ["Si", 0.1666, 0.6679, 0.5301], ["Si", 0.3331, 0.0005, 0.531], ["Si", 0.1671, 0.1683, 0.5301], ["Si", 0.3335, 0.5002, 0.5301], ["Si", 0.4999, 0.8341, 0.53], ["Si", 0.5006, 0.3344, 0.5303], ["Si", 0.6671, 0.6676, 0.5305], ["Si", 0.8331, 0.0006, 0.5298], ["Si", 0.6665, 0.1672, 0.5301], ["Si", 0.8337, 0.5014, 0.5306], ["Si", 0.9997, 0.8334, 0.5306], ["Si", 0.9998, 0.3338, 0.5304], ["C", 0.1667, 0.5, 0.5168], ["C", 0.3333, 0.8333, 0.5168], ["C", 0.1667, 1.0, 0.5168], ["C", 0.3333, 0.3333, 0.5168], ["C", 0.5, 0.6667, 0.5168], ["C", 0.5, 0.1667, 0.5168], ["C", 0.6667, 0.5, 0.5168], ["C", 0.8333, 0.8333, 0.5168], ["C", 0.6667, 1.0, 0.5168], ["C", 0.8333, 0.3333, 0.5168], ["C", 0.0, 0.6667, 0.5168], ["C", 0.0, 0.1667, 0.5168], ["Si", 0.1667, 0.5, 0.4765], ["Si", 0.3333, 0.8333, 0.4765], ["Si", 0.1667, 1.0, 0.4765], ["Si", 0.3333, 0.3333, 0.4765], ["Si", 0.5, 0.6667, 0.4765], ["Si", 0.5, 0.1667, 0.4765], ["Si", 0.6667, 0.5, 0.4765], ["Si", 0.8333, 0.8333, 0.4765], ["Si", 0.6667, 1.0, 0.4765], ["Si", 0.8333, 0.3333, 0.4765], ["Si", 0.0, 0.6667, 0.4765], ["Si", 0.0, 0.1667, 0.4765], ["C", 0.1667, 0.6667, 0.4631], ["C", 0.3333, 0.0, 0.4631], ["C", 0.1667, 0.1667, 0.4631], ["C", 0.3333, 0.5, 0.4631], ["C", 0.5, 0.8333, 0.4631], ["C", 0.5, 0.3333, 0.4631], ["C", 0.6667, 0.6667, 0.4631], ["C", 0.8333, 0.0, 0.4631], ["C", 0.6667, 0.1667, 0.4631], ["C", 0.8333, 0.5, 0.4631], ["C", 0.0, 0.8333, 0.4631], ["C", 0.0, 0.3333, 0.4631], ["Si", 0.1667, 0.6667, 0.4228], ["Si", 0.3333, 0.0, 0.4228], ["Si", 0.1667, 0.1667, 0.4228], ["Si", 0.3333, 0.5, 0.4228], ["Si", 0.5, 0.8333, 0.4228], ["Si", 0.5, 0.3333, 0.4228], ["Si", 0.6667, 0.6667, 0.4228], ["Si", 0.8333, 0.0, 0.4228], ["Si", 0.6667, 0.1667, 0.4228], ["Si", 0.8333, 0.5, 0.4228], ["Si", 0.0, 0.8333, 0.4228], ["Si", 0.0, 0.3333, 0.4228], ["C", 1.0, 0.5, 0.4096], ["C", 0.1667, 0.8333, 0.4096], ["C", 0.0, 0.0, 0.4096], ["C", 0.1667, 0.3333, 0.4096], ["C", 0.3333, 0.6667, 0.4096], ["C", 0.3333, 0.1667, 0.4096], ["C", 0.5, 0.5, 0.4096], ["C", 0.6667, 0.8333, 0.4096], ["C", 0.5, 1.0, 0.4096], ["C", 0.6667, 0.3333, 0.4096], ["C", 0.8333, 0.6667, 0.4096], ["C", 0.8333, 0.1667, 0.4096], ["Si", 1.0, 0.5, 0.3692], ["Si", 0.1667, 0.8333, 0.3692], ["Si", 0.0, 0.0, 0.3692], ["Si", 0.1667, 0.3333, 0.3692], ["Si", 0.3333, 0.6667, 0.3692], ["Si", 0.3333, 0.1667, 0.3692], ["Si", 0.5, 0.5, 0.3692], ["Si", 0.6667, 0.8333, 0.3692], ["Si", 0.5, 1.0, 0.3692], ["Si", 0.6667, 0.3333, 0.3692], ["Si", 0.8333, 0.6667, 0.3692], ["Si", 0.8333, 0.1667, 0.3692], ["C", 0.1667, 0.6667, 0.3558], ["C", 0.3333, 0.0, 0.3558], ["C", 0.1667, 0.1667, 0.3558], ["C", 0.3333, 0.5, 0.3558], ["C", 0.5, 0.8333, 0.3558], ["C", 0.5, 0.3333, 0.3558], ["C", 0.6667, 0.6667, 0.3558], ["C", 0.8333, 0.0, 0.3558], ["C", 0.6667, 0.1667, 0.3558], ["C", 0.8333, 0.5, 0.3558], ["C", 0.0, 0.8333, 0.3558], ["C", 0.0, 0.3333, 0.3558], ["H", 0.1667, 0.6667, 0.333], ["H", 0.3333, 0.0, 0.333], ["H", 0.1667, 0.1667, 0.333], ["H", 0.3333, 0.5, 0.333], ["H", 0.5, 0.8333, 0.333], ["H", 0.5, 0.3333, 0.333], ["H", 0.6667, 0.6667, 0.333], ["H", 0.8333, 0.0, 0.333], ["H", 0.6667, 0.1667, 0.333], ["H", 0.8333, 0.5, 0.333], ["H", 0.0, 0.8333, 0.333], ["H", 0.0, 0.3333, 0.333], ["Si", 0.0037, 0.5018, 0.0005], ["Si", 0.1612, 0.831, 0.9981], ["Si", 0.0023, 0.9994, 0.0001], ["Si", 0.1705, 0.3364, 0.9986], ["Si", 0.342, 0.6729, 0.9997], ["Si", 0.3312, 0.169, 0.998], ["Si", 0.5059, 0.504, 0.999], ["Si", 0.6708, 0.8437, 0.9975], ["Si", 0.4972, 0.002, 0.0], ["Si", 0.6662, 0.3316, 0.0002], ["Si", 0.8336, 0.6686, 0.0011], ["Si", 0.8408, 0.1706, 0.0021], ["C", 0.1711, 0.6698, 0.013], ["C", 0.3298, 0.0004, 0.013], ["C", 0.1663, 0.1689, 0.013], ["C", 0.3376, 0.5028, 0.013], ["C", 0.5045, 0.8383, 0.0131], ["C", 0.5006, 0.3342, 0.0129], ["C", 0.6686, 0.6739, 0.0129], ["C", 0.8358, 0.0006, 0.0136], ["C", 0.6684, 0.1669, 0.0135], ["C", 0.834, 0.5002, 0.0131], ["C", 0.9997, 0.833, 0.0141], ["C", 0.0052, 0.3376, 0.0145], ["Si", 0.1679, 0.6677, 0.0531], ["Si", 0.3321, 0.9998, 0.0529], ["Si", 0.1668, 0.1673, 0.0531], ["Si", 0.3339, 0.5002, 0.0531], ["Si", 0.5008, 0.8339, 0.0533], ["Si", 0.4996, 0.3332, 0.0531], ["Si", 0.6667, 0.6686, 0.0531], ["Si", 0.8333, 0.9991, 0.0536], ["Si", 0.6665, 0.1667, 0.0536], ["Si", 0.8334, 0.4999, 0.0535], ["Si", 0.0004, 0.8335, 0.0537], ["Si", 0.0016, 0.3344, 0.0539], ["C", 0.1667, 0.5, 0.0669], ["C", 0.3333, 0.8333, 0.0669], ["C", 0.1667, 1.0, 0.0669], ["C", 0.3333, 0.3333, 0.0669], ["C", 0.5, 0.6667, 0.0669], ["C", 0.5, 0.1667, 0.0669], ["C", 0.6667, 0.5, 0.0669], ["C", 0.8333, 0.8333, 0.0669], ["C", 0.6667, 1.0, 0.0669], ["C", 0.8333, 0.3333, 0.0669], ["C", 0.0, 0.6667, 0.0669], ["C", 0.0, 0.1667, 0.0669], ["Si", 0.1667, 0.5, 0.1073], ["Si", 0.3333, 0.8333, 0.1073], ["Si", 0.1667, 1.0, 0.1073], ["Si", 0.3333, 0.3333, 0.1073], ["Si", 0.5, 0.6667, 0.1073], ["Si", 0.5, 0.1667, 0.1073], ["Si", 0.6667, 0.5, 0.1073], ["Si", 0.8333, 0.8333, 0.1073], ["Si", 0.6667, 1.0, 0.1073], ["Si", 0.8333, 0.3333, 0.1073], ["Si", 0.0, 0.6667, 0.1073], ["Si", 0.0, 0.1667, 0.1073], ["C", 0.1667, 0.6667, 0.1207], ["C", 0.3333, 0.0, 0.1207], ["C", 0.1667, 0.1667, 0.1207], ["C", 0.3333, 0.5, 0.1207], ["C", 0.5, 0.8333, 0.1207], ["C", 0.5, 0.3333, 0.1207], ["C", 0.6667, 0.6667, 0.1207], ["C", 0.8333, 0.0, 0.1207], ["C", 0.6667, 0.1667, 0.1207], ["C", 0.8333, 0.5, 0.1207], ["C", 0.0, 0.8333, 0.1207], ["C", 0.0, 0.3333, 0.1207], ["Si", 0.1667, 0.6667, 0.1609], ["Si", 0.3333, 0.0, 0.1609], ["Si", 0.1667, 0.1667, 0.1609], ["Si", 0.3333, 0.5, 0.1609], ["Si", 0.5, 0.8333, 0.1609], ["Si", 0.5, 0.3333, 0.1609], ["Si", 0.6667, 0.6667, 0.1609], ["Si", 0.8333, 0.0, 0.1609], ["Si", 0.6667, 0.1667, 0.1609], ["Si", 0.8333, 0.5, 0.1609], ["Si", 0.0, 0.8333, 0.1609], ["Si", 0.0, 0.3333, 0.1609], ["C", 1.0, 0.5, 0.1742], ["C", 0.1667, 0.8333, 0.1742], ["C", 0.0, 0.0, 0.1742], ["C", 0.1667, 0.3333, 0.1742], ["C", 0.3333, 0.6667, 0.1742], ["C", 0.3333, 0.1667, 0.1742], ["C", 0.5, 0.5, 0.1742], ["C", 0.6667, 0.8333, 0.1742], ["C", 0.5, 1.0, 0.1742], ["C", 0.6667, 0.3333, 0.1742], ["C", 0.8333, 0.6667, 0.1742], ["C", 0.8333, 0.1667, 0.1742], ["Si", 1.0, 0.5, 0.2145], ["Si", 0.1667, 0.8333, 0.2145], ["Si", 0.0, 0.0, 0.2145], ["Si", 0.1667, 0.3333, 0.2145], ["Si", 0.3333, 0.6667, 0.2145], ["Si", 0.3333, 0.1667, 0.2145], ["Si", 0.5, 0.5, 0.2145], ["Si", 0.6667, 0.8333, 0.2145], ["Si", 0.5, 1.0, 0.2145], ["Si", 0.6667, 0.3333, 0.2145], ["Si", 0.8333, 0.6667, 0.2145], ["Si", 0.8333, 0.1667, 0.2145], ["C", 0.1667, 0.6667, 0.228], ["C", 0.3333, 0.0, 0.228], ["C", 0.1667, 0.1667, 0.228], ["C", 0.3333, 0.5, 0.228], ["C", 0.5, 0.8333, 0.228], ["C", 0.5, 0.3333, 0.228], ["C", 0.6667, 0.6667, 0.228], ["C", 0.8333, 0.0, 0.228], ["C", 0.6667, 0.1667, 0.228], ["C", 0.8333, 0.5, 0.228], ["C", 0.0, 0.8333, 0.228], ["C", 0.0, 0.3333, 0.228], ["H", 0.1667, 0.6667, 0.2508], ["H", 0.3333, 0.0, 0.2508], ["H", 0.1667, 0.1667, 0.2508], ["H", 0.3333, 0.5, 0.2508], ["H", 0.5, 0.8333, 0.2508], ["H", 0.5, 0.3333, 0.2508], ["H", 0.6667, 0.6667, 0.2508], ["H", 0.8333, 0.0, 0.2508], ["H", 0.6667, 0.1667, 0.2508], ["H", 0.8333, 0.5, 0.2508], ["H", 0.0, 0.8333, 0.2508], ["H", 0.0, 0.3333, 0.2508], ["O", 0.1435, 0.9848, 0.9189], ["O", 0.9923, 0.8863, 0.6672], ["O", 0.7463, 0.3511, 0.7305], ["Hf", 0.1513, 0.982, 0.7022], ["Ge", 0.1445, 0.1306, 0.8287], ["Hf", 0.165, 0.1876, 0.9311], ["N", 0.4375, 0.2368, 0.7556], ["N", 0.5302, 0.0302, 0.729], ["Ge", 0.4419, 0.6451, 0.6851], ["O", 0.0153, 0.5155, 0.6183], ["N", 0.5599, 0.468, 0.8683], ["O", 0.4059, 0.5222, 0.7124], ["Ge", 0.9288, 0.3784, 0.7382], ["Ge", 0.7295, 0.447, 0.8701], ["N", 0.2651, 0.6154, 0.81], ["N", 0.3461, 0.6714, 0.9629], ["O", 0.1305, 0.1104, 0.7306], ["Hf", 0.3819, 0.8488, 0.8173], ["O", 0.5251, 0.6282, 0.9162], ["N", 0.3178, 0.1681, 0.9621], ["O", 0.1092, 0.3007, 0.9051], ["O", 0.328, 0.2531, 0.9022], ["O", 0.3201, 0.5045, 0.6606], ["N", 0.6706, 0.8694, 0.9596], ["Ge", 0.0142, 0.0492, 0.6522], ["O", 0.9223, 0.8157, 0.7203], ["O", 0.5797, 0.2395, 0.8673], ["Ge", 0.1737, 0.5099, 0.9509], ["Ge", 0.8129, 0.1941, 0.7922], ["Ge", 0.5811, 0.2019, 0.7454], ["O", 0.6761, 0.3362, 0.6184], ["O", 0.0107, 0.0307, 0.6164], ["O", 0.1553, 0.0979, 0.789], ["Hf", 0.6864, 0.5851, 0.9338], ["N", 0.1753, 0.3463, 0.9621], ["O", 0.8648, 0.1777, 0.9683], ["Ge", 0.1657, 0.4655, 0.8897], ["Hf", 0.3589, 0.3326, 0.6495], ["Ge", 0.4787, 0.9787, 0.6923], ["N", 0.8565, 0.7624, 0.9138], ["O", 0.1752, 0.5792, 0.9169], ["O", 0.9994, 0.9899, 0.9652], ["Ge", 0.6545, 0.2528, 0.932], ["Hf", 0.578, 0.9084, 0.7582], ["Ge", 0.9978, 0.8419, 0.9415], ["N", 0.3277, 0.5422, 0.8663], ["N", 0.2426, 0.3962, 0.7623], ["N", 0.8595, 0.0375, 0.6702], ["O", 0.0169, 0.5029, 0.966], ["O", 0.9221, 0.0427, 0.9189], ["N", 0.9349, 0.228, 0.7224], ["O", 0.1713, 0.3588, 0.6199], ["O", 0.5079, 0.6249, 0.7717], ["Hf", 0.788, 0.8515, 0.6976], ["Hf", 0.0188, 0.6971, 0.6509], ["O", 0.133, 0.6014, 0.6641], ["O", 0.0949, 0.7661, 0.6938], ["Ge", 0.3214, 0.5753, 0.7767], ["N", 0.667, 0.8455, 0.6201], ["N", 0.6438, 0.0934, 0.6708], ["O", 0.5606, 0.8911, 0.8002], ["O", 0.8843, 0.3386, 0.6702], ["Hf", 0.5933, 0.0449, 0.8834], ["Hf", 0.3223, 0.0074, 0.9422], ["N", 0.746, 0.1657, 0.9184], ["Ge", 0.5162, 0.6068, 0.8764], ["Hf", 0.7022, 0.3426, 0.6589], ["Hf", 0.2226, 0.7421, 0.7239], ["Ge", 0.6719, 0.0096, 0.6365], ["O", 0.3378, 0.2025, 0.618], ["O", 0.0187, 0.9887, 0.8501], ["O", 0.6681, 0.7719, 0.8673], ["O", 0.8266, 0.5502, 0.6755], ["O", 0.5121, 0.5165, 0.6196], ["Hf", 0.4693, 0.4602, 0.7456], ["Hf", 0.8647, 0.9227, 0.8807], ["O", 0.6752, 0.5535, 0.7333], ["O", 0.1803, 0.1644, 0.6695], ["O", 0.8194, 0.1569, 0.6182], ["O", 0.4859, 0.0037, 0.9657], ["O", 0.5192, 0.3397, 0.6701], ["Ge", 0.7913, 0.0548, 0.9402], ["N", 0.6267, 0.6981, 0.6725], ["N", 0.1418, 0.8271, 0.9619], ["O", 0.3227, 0.9676, 0.795], ["O", 0.8043, 0.2514, 0.8256], ["O", 0.3211, 0.1936, 0.8408], ["O", 0.3546, 0.7414, 0.7567], ["O", 0.6856, 0.8756, 0.728], ["O", 0.326, 0.6674, 0.6171], ["Ge", 0.1969, 0.4696, 0.8354], ["O", 0.5348, 0.5195, 0.9652], ["O", 0.6459, 0.1404, 0.775], ["N", 0.8265, 0.6735, 0.6229], ["O", 0.1483, 0.8243, 0.6198], ["O", 0.8364, 0.6722, 0.9662], ["Ge", 0.9263, 0.2403, 0.8512], ["O", 0.5175, 0.0023, 0.6187], ["Hf", 0.0616, 0.1987, 0.7582], ["Ge", 0.2842, 0.0621, 0.7695], ["Ge", 0.4278, 0.2746, 0.8717], ["O", 0.4875, 0.1215, 0.9144], ["O", 0.9534, 0.3494, 0.7746], ["Ge", 0.8464, 0.1822, 0.688], ["O", 0.3419, 0.024, 0.6866], ["O", 0.8568, 0.068, 0.7787], ["O", 0.668, 0.3334, 0.9654], ["O", 0.5075, 0.8697, 0.9101], ["O", 0.6979, 0.4206, 0.9143], ["O", 0.2153, 0.9209, 0.7411], ["N", 0.088, 0.2665, 0.8271], ["Ge", 0.672, 0.688, 0.6355], ["Ge", 0.1859, 0.5265, 0.6374], ["N", 0.0431, 0.4373, 0.86], ["Hf", 0.8647, 0.6047, 0.7171], ["Ge", 0.5014, 0.7625, 0.9386], ["N", 0.393, 0.78, 0.6943], ["N", 0.0278, 0.5686, 0.7339], ["O", 0.4379, 0.9265, 0.8548], ["N", 0.7973, 0.0737, 0.8679]]}, "structure_after_r2scan": {"lattice_angstrom": [[9.228, 5.328, 0.0], [-9.228, 5.328, 0.0], [0.0, 0.0, 46.944]], "sites_fractional": [["Si", 0.0005, 0.502, 0.5838], ["Si", 0.1628, 0.8309, 0.5856], ["Si", 0.0009, 0.0025, 0.5821], ["Si", 0.1647, 0.3346, 0.584], ["Si", 0.332, 0.6675, 0.583], ["Si", 0.3333, 0.1701, 0.5838], ["Si", 0.5002, 0.4994, 0.5835], ["Si", 0.6648, 0.8337, 0.583], ["Si", 0.5007, 0.9995, 0.5844], ["Si", 0.6682, 0.3332, 0.5836], ["Si", 0.8331, 0.6682, 0.5854], ["Si", 0.829, 0.1634, 0.5837], ["C", 0.1658, 0.6676, 0.57], ["C", 0.3319, 0.9998, 0.5725], ["C", 0.1672, 0.1701, 0.57], ["C", 0.3331, 0.4994, 0.5706], ["C", 0.4985, 0.8334, 0.57], ["C", 0.5015, 0.3343, 0.5704], ["C", 0.6659, 0.6667, 0.5707], ["C", 0.8323, 0.9998, 0.5698], ["C", 0.6652, 0.1662, 0.57], ["C", 0.8341, 0.5019, 0.571], ["C", 0.9993, 0.8338, 0.5707], ["C", 0.9972, 0.3324, 0.5713], ["Si", 0.1664, 0.6672, 0.5302], ["Si", 0.3329, 0.9996, 0.5311], ["Si", 0.1671, 0.1679, 0.53], ["Si", 0.3334, 0.4996, 0.5303], ["Si", 0.4996, 0.8334, 0.5301], ["Si", 0.5004, 0.3336, 0.5302], ["Si", 0.6668, 0.6668, 0.5303], ["Si", 0.833, 0.9999, 0.5299], ["Si", 0.6664, 0.1665, 0.5302], ["Si", 0.8339, 0.5008, 0.5306], ["Si", 0.9998, 0.8328, 0.5305], ["Si", 0.9992, 0.3329, 0.5305], ["C", 0.1667, 0.5, 0.5168], ["C", 0.3333, 0.8333, 0.5168], ["C", 0.1667, 1.0, 0.5168], ["C", 0.3333, 0.3333, 0.5168], ["C", 0.5, 0.6667, 0.5168], ["C", 0.5, 0.1667, 0.5168], ["C", 0.6667, 0.5, 0.5168], ["C", 0.8333, 0.8333, 0.5168], ["C", 0.6667, 1.0, 0.5168], ["C", 0.8333, 0.3333, 0.5168], ["C", 0.0, 0.6667, 0.5168], ["C", 0.0, 0.1667, 0.5168], ["Si", 0.1667, 0.5, 0.4765], ["Si", 0.3333, 0.8333, 0.4765], ["Si", 0.1667, 1.0, 0.4765], ["Si", 0.3333, 0.3333, 0.4765], ["Si", 0.5, 0.6667, 0.4765], ["Si", 0.5, 0.1667, 0.4765], ["Si", 0.6667, 0.5, 0.4765], ["Si", 0.8333, 0.8333, 0.4765], ["Si", 0.6667, 1.0, 0.4765], ["Si", 0.8333, 0.3333, 0.4765], ["Si", 0.0, 0.6667, 0.4765], ["Si", 0.0, 0.1667, 0.4765], ["C", 0.1667, 0.6667, 0.4631], ["C", 0.3333, 0.0, 0.4631], ["C", 0.1667, 0.1667, 0.4631], ["C", 0.3333, 0.5, 0.4631], ["C", 0.5, 0.8333, 0.4631], ["C", 0.5, 0.3333, 0.4631], ["C", 0.6667, 0.6667, 0.4631], ["C", 0.8333, 0.0, 0.4631], ["C", 0.6667, 0.1667, 0.4631], ["C", 0.8333, 0.5, 0.4631], ["C", 0.0, 0.8333, 0.4631], ["C", 0.0, 0.3333, 0.4631], ["Si", 0.1667, 0.6667, 0.4228], ["Si", 0.3333, 0.0, 0.4228], ["Si", 0.1667, 0.1667, 0.4228], ["Si", 0.3333, 0.5, 0.4228], ["Si", 0.5, 0.8333, 0.4228], ["Si", 0.5, 0.3333, 0.4228], ["Si", 0.6667, 0.6667, 0.4228], ["Si", 0.8333, 0.0, 0.4228], ["Si", 0.6667, 0.1667, 0.4228], ["Si", 0.8333, 0.5, 0.4228], ["Si", 0.0, 0.8333, 0.4228], ["Si", 0.0, 0.3333, 0.4228], ["C", 1.0, 0.5, 0.4096], ["C", 0.1667, 0.8333, 0.4096], ["C", 0.0, 0.0, 0.4096], ["C", 0.1667, 0.3333, 0.4096], ["C", 0.3333, 0.6667, 0.4096], ["C", 0.3333, 0.1667, 0.4096], ["C", 0.5, 0.5, 0.4096], ["C", 0.6667, 0.8333, 0.4096], ["C", 0.5, 1.0, 0.4096], ["C", 0.6667, 0.3333, 0.4096], ["C", 0.8333, 0.6667, 0.4096], ["C", 0.8333, 0.1667, 0.4096], ["Si", 1.0, 0.5, 0.3692], ["Si", 0.1667, 0.8333, 0.3692], ["Si", 0.0, 0.0, 0.3692], ["Si", 0.1667, 0.3333, 0.3692], ["Si", 0.3333, 0.6667, 0.3692], ["Si", 0.3333, 0.1667, 0.3692], ["Si", 0.5, 0.5, 0.3692], ["Si", 0.6667, 0.8333, 0.3692], ["Si", 0.5, 1.0, 0.3692], ["Si", 0.6667, 0.3333, 0.3692], ["Si", 0.8333, 0.6667, 0.3692], ["Si", 0.8333, 0.1667, 0.3692], ["C", 0.1667, 0.6667, 0.3558], ["C", 0.3333, 0.0, 0.3558], ["C", 0.1667, 0.1667, 0.3558], ["C", 0.3333, 0.5, 0.3558], ["C", 0.5, 0.8333, 0.3558], ["C", 0.5, 0.3333, 0.3558], ["C", 0.6667, 0.6667, 0.3558], ["C", 0.8333, 0.0, 0.3558], ["C", 0.6667, 0.1667, 0.3558], ["C", 0.8333, 0.5, 0.3558], ["C", 0.0, 0.8333, 0.3558], ["C", 0.0, 0.3333, 0.3558], ["H", 0.1667, 0.6667, 0.333], ["H", 0.3333, 0.0, 0.333], ["H", 0.1667, 0.1667, 0.333], ["H", 0.3333, 0.5, 0.333], ["H", 0.5, 0.8333, 0.333], ["H", 0.5, 0.3333, 0.333], ["H", 0.6667, 0.6667, 0.333], ["H", 0.8333, 0.0, 0.333], ["H", 0.6667, 0.1667, 0.333], ["H", 0.8333, 0.5, 0.333], ["H", 0.0, 0.8333, 0.333], ["H", 0.0, 0.3333, 0.333], ["Si", 0.0023, 0.4984, 0.0006], ["Si", 0.161, 0.828, 0.9991], ["Si", 0.0001, 0.9957, 0.0002], ["Si", 0.1689, 0.3319, 0.9989], ["Si", 0.3404, 0.6691, 0.9997], ["Si", 0.3298, 0.1649, 0.9982], ["Si", 0.5049, 0.5007, 0.9994], ["Si", 0.6686, 0.8388, 0.9977], ["Si", 0.4967, 0.999, 0.0], ["Si", 0.6659, 0.3288, 0.9994], ["Si", 0.8322, 0.6648, 0.0014], ["Si", 0.8388, 0.1668, 0.0015], ["C", 0.1696, 0.6654, 0.0133], ["C", 0.3296, 0.9972, 0.0132], ["C", 0.1651, 0.1646, 0.013], ["C", 0.3361, 0.499, 0.013], ["C", 0.5026, 0.8349, 0.013], ["C", 0.4999, 0.3307, 0.0126], ["C", 0.6674, 0.6704, 0.013], ["C", 0.8343, 0.9977, 0.0133], ["C", 0.6674, 0.1645, 0.0129], ["C", 0.8325, 0.4966, 0.0129], ["C", 0.9979, 0.8299, 0.0142], ["C", 0.0028, 0.3333, 0.0142], ["Si", 0.1678, 0.6672, 0.0534], ["Si", 0.3323, 0.9996, 0.0532], ["Si", 0.1666, 0.1667, 0.0532], ["Si", 0.3338, 0.4998, 0.0532], ["Si", 0.5006, 0.8334, 0.0533], ["Si", 0.4996, 0.3325, 0.053], ["Si", 0.6667, 0.6683, 0.0533], ["Si", 0.8331, 0.9988, 0.0535], ["Si", 0.6666, 0.1665, 0.0534], ["Si", 0.8331, 0.499, 0.0534], ["Si", 0.0002, 0.8332, 0.0539], ["Si", 0.0011, 0.3337, 0.0538], ["C", 0.1667, 0.5, 0.0669], ["C", 0.3333, 0.8333, 0.0669], ["C", 0.1667, 1.0, 0.0669], ["C", 0.3333, 0.3333, 0.0669], ["C", 0.5, 0.6667, 0.0669], ["C", 0.5, 0.1667, 0.0669], ["C", 0.6667, 0.5, 0.0669], ["C", 0.8333, 0.8333, 0.0669], ["C", 0.6667, 1.0, 0.0669], ["C", 0.8333, 0.3333, 0.0669], ["C", 0.0, 0.6667, 0.0669], ["C", 0.0, 0.1667, 0.0669], ["Si", 0.1667, 0.5, 0.1073], ["Si", 0.3333, 0.8333, 0.1073], ["Si", 0.1667, 1.0, 0.1073], ["Si", 0.3333, 0.3333, 0.1073], ["Si", 0.5, 0.6667, 0.1073], ["Si", 0.5, 0.1667, 0.1073], ["Si", 0.6667, 0.5, 0.1073], ["Si", 0.8333, 0.8333, 0.1073], ["Si", 0.6667, 1.0, 0.1073], ["Si", 0.8333, 0.3333, 0.1073], ["Si", 0.0, 0.6667, 0.1073], ["Si", 0.0, 0.1667, 0.1073], ["C", 0.1667, 0.6667, 0.1207], ["C", 0.3333, 0.0, 0.1207], ["C", 0.1667, 0.1667, 0.1207], ["C", 0.3333, 0.5, 0.1207], ["C", 0.5, 0.8333, 0.1207], ["C", 0.5, 0.3333, 0.1207], ["C", 0.6667, 0.6667, 0.1207], ["C", 0.8333, 0.0, 0.1207], ["C", 0.6667, 0.1667, 0.1207], ["C", 0.8333, 0.5, 0.1207], ["C", 0.0, 0.8333, 0.1207], ["C", 0.0, 0.3333, 0.1207], ["Si", 0.1667, 0.6667, 0.1609], ["Si", 0.3333, 0.0, 0.1609], ["Si", 0.1667, 0.1667, 0.1609], ["Si", 0.3333, 0.5, 0.1609], ["Si", 0.5, 0.8333, 0.1609], ["Si", 0.5, 0.3333, 0.1609], ["Si", 0.6667, 0.6667, 0.1609], ["Si", 0.8333, 0.0, 0.1609], ["Si", 0.6667, 0.1667, 0.1609], ["Si", 0.8333, 0.5, 0.1609], ["Si", 0.0, 0.8333, 0.1609], ["Si", 0.0, 0.3333, 0.1609], ["C", 1.0, 0.5, 0.1742], ["C", 0.1667, 0.8333, 0.1742], ["C", 0.0, 0.0, 0.1742], ["C", 0.1667, 0.3333, 0.1742], ["C", 0.3333, 0.6667, 0.1742], ["C", 0.3333, 0.1667, 0.1742], ["C", 0.5, 0.5, 0.1742], ["C", 0.6667, 0.8333, 0.1742], ["C", 0.5, 1.0, 0.1742], ["C", 0.6667, 0.3333, 0.1742], ["C", 0.8333, 0.6667, 0.1742], ["C", 0.8333, 0.1667, 0.1742], ["Si", 1.0, 0.5, 0.2145], ["Si", 0.1667, 0.8333, 0.2145], ["Si", 0.0, 0.0, 0.2145], ["Si", 0.1667, 0.3333, 0.2145], ["Si", 0.3333, 0.6667, 0.2145], ["Si", 0.3333, 0.1667, 0.2145], ["Si", 0.5, 0.5, 0.2145], ["Si", 0.6667, 0.8333, 0.2145], ["Si", 0.5, 1.0, 0.2145], ["Si", 0.6667, 0.3333, 0.2145], ["Si", 0.8333, 0.6667, 0.2145], ["Si", 0.8333, 0.1667, 0.2145], ["C", 0.1667, 0.6667, 0.228], ["C", 0.3333, 0.0, 0.228], ["C", 0.1667, 0.1667, 0.228], ["C", 0.3333, 0.5, 0.228], ["C", 0.5, 0.8333, 0.228], ["C", 0.5, 0.3333, 0.228], ["C", 0.6667, 0.6667, 0.228], ["C", 0.8333, 0.0, 0.228], ["C", 0.6667, 0.1667, 0.228], ["C", 0.8333, 0.5, 0.228], ["C", 0.0, 0.8333, 0.228], ["C", 0.0, 0.3333, 0.228], ["H", 0.1667, 0.6667, 0.2508], ["H", 0.3333, 0.0, 0.2508], ["H", 0.1667, 0.1667, 0.2508], ["H", 0.3333, 0.5, 0.2508], ["H", 0.5, 0.8333, 0.2508], ["H", 0.5, 0.3333, 0.2508], ["H", 0.6667, 0.6667, 0.2508], ["H", 0.8333, 0.0, 0.2508], ["H", 0.6667, 0.1667, 0.2508], ["H", 0.8333, 0.5, 0.2508], ["H", 0.0, 0.8333, 0.2508], ["H", 0.0, 0.3333, 0.2508], ["O", 0.1365, 0.9692, 0.9192], ["O", 0.9877, 0.8706, 0.6671], ["O", 0.7142, 0.2964, 0.7274], ["Hf", 0.1495, 0.954, 0.7011], ["Ge", 0.1297, 0.0944, 0.8274], ["Hf", 0.1562, 0.1728, 0.9311], ["N", 0.4006, 0.1805, 0.7529], ["N", 0.521, 0.9881, 0.733], ["Ge", 0.4433, 0.6105, 0.6857], ["O", 0.0145, 0.5103, 0.6191], ["N", 0.5459, 0.444, 0.8663], ["O", 0.3943, 0.4586, 0.7075], ["Ge", 0.8987, 0.3363, 0.7378], ["Ge", 0.7137, 0.4204, 0.8671], ["N", 0.2638, 0.5809, 0.8097], ["N", 0.3423, 0.6628, 0.9626], ["O", 0.0899, 0.0558, 0.729], ["Hf", 0.3743, 0.8155, 0.8141], ["O", 0.5245, 0.6132, 0.9163], ["N", 0.3125, 0.1549, 0.962], ["O", 0.101, 0.287, 0.906], ["O", 0.3181, 0.2311, 0.9017], ["O", 0.3206, 0.4903, 0.6593], ["N", 0.6664, 0.8597, 0.9593], ["Ge", 0.0162, 0.0357, 0.6519], ["O", 0.892, 0.7598, 0.7195], ["O", 0.5643, 0.2136, 0.866], ["Ge", 0.1707, 0.5006, 0.9508], ["Ge", 0.7872, 0.1634, 0.7918], ["Ge", 0.5594, 0.1587, 0.7479], ["O", 0.6733, 0.3295, 0.6181], ["O", 0.0133, 0.0205, 0.6162], ["O", 0.1299, 0.0516, 0.7886], ["Hf", 0.6817, 0.5644, 0.9346], ["N", 0.1715, 0.3367, 0.9621], ["O", 0.8587, 0.17, 0.9673], ["Ge", 0.156, 0.4507, 0.8899], ["Hf", 0.3589, 0.3155, 0.6504], ["Ge", 0.4793, 0.9463, 0.6955], ["N", 0.8518, 0.7433, 0.9146], ["O", 0.1674, 0.5672, 0.9167], ["O", 0.9962, 0.9816, 0.965], ["Ge", 0.6557, 0.2422, 0.9308], ["Hf", 0.5189, 0.8036, 0.75], ["Ge", 0.9926, 0.8286, 0.9425], ["N", 0.3204, 0.5231, 0.8675], ["N", 0.2169, 0.3437, 0.7619], ["N", 0.8581, 0.0199, 0.6684], ["O", 0.0163, 0.498, 0.9659], ["O", 0.9155, 0.0246, 0.9183], ["N", 0.9156, 0.1906, 0.7227], ["O", 0.1653, 0.3481, 0.6198], ["O", 0.4685, 0.5891, 0.7646], ["Hf", 0.7938, 0.8341, 0.6962], ["Hf", 0.0066, 0.6735, 0.6494], ["O", 0.134, 0.5837, 0.666], ["O", 0.0786, 0.7421, 0.6908], ["Ge", 0.2764, 0.521, 0.7745], ["N", 0.6603, 0.829, 0.6201], ["N", 0.6363, 0.0605, 0.6721], ["O", 0.5367, 0.8651, 0.79], ["O", 0.8745, 0.3136, 0.6709], ["Hf", 0.5787, 0.0239, 0.8824], ["Hf", 0.3211, 0.9978, 0.9414], ["N", 0.7423, 0.1484, 0.9169], ["Ge", 0.5087, 0.5856, 0.8766], ["Hf", 0.6908, 0.3103, 0.6583], ["Hf", 0.1849, 0.6858, 0.7176], ["Ge", 0.6673, 0.9908, 0.6364], ["O", 0.3357, 0.1925, 0.618], ["O", 0.0023, 0.955, 0.8495], ["O", 0.6644, 0.7501, 0.8675], ["O", 0.8086, 0.5181, 0.6728], ["O", 0.5108, 0.5044, 0.6196], ["Hf", 0.4344, 0.4008, 0.7441], ["Hf", 0.8598, 0.8924, 0.8817], ["O", 0.6429, 0.4913, 0.7378], ["O", 0.1828, 0.1447, 0.6697], ["O", 0.8126, 0.1445, 0.6186], ["O", 0.4827, 0.9986, 0.9656], ["O", 0.5091, 0.3032, 0.6707], ["Ge", 0.7872, 0.0405, 0.9401], ["N", 0.6283, 0.674, 0.6729], ["N", 0.1418, 0.8211, 0.9627], ["O", 0.2881, 0.9179, 0.7953], ["O", 0.7905, 0.2056, 0.8274], ["O", 0.306, 0.1563, 0.8403], ["O", 0.2839, 0.6706, 0.7547], ["O", 0.6892, 0.8491, 0.7273], ["O", 0.323, 0.6606, 0.6176], ["Ge", 0.1944, 0.4416, 0.8361], ["O", 0.5326, 0.5131, 0.9655], ["O", 0.632, 0.1682, 0.7819], ["N", 0.8255, 0.6658, 0.6223], ["O", 0.142, 0.8118, 0.6201], ["O", 0.8349, 0.6661, 0.9664], ["Ge", 0.9246, 0.2177, 0.8513], ["O", 0.5176, 0.9952, 0.619], ["Hf", 0.0289, 0.1505, 0.757], ["Ge", 0.2538, 0.0084, 0.7682], ["Ge", 0.4126, 0.2507, 0.8704], ["O", 0.4862, 0.1088, 0.9139], ["O", 0.9324, 0.3195, 0.7742], ["Ge", 0.8383, 0.1554, 0.6876], ["O", 0.3387, 0.981, 0.6874], ["O", 0.8471, 0.0449, 0.7819], ["O", 0.667, 0.331, 0.9639], ["O", 0.4959, 0.8518, 0.9096], ["O", 0.6939, 0.4051, 0.9123], ["O", 0.19, 0.8732, 0.7394], ["N", 0.0851, 0.2384, 0.8294], ["Ge", 0.6686, 0.6726, 0.6351], ["Ge", 0.1871, 0.5151, 0.6376], ["N", 0.0361, 0.4151, 0.8593], ["Hf", 0.8213, 0.5515, 0.7157], ["Ge", 0.4981, 0.7487, 0.9384], ["N", 0.4035, 0.7436, 0.701], ["N", 0.9901, 0.5218, 0.7292], ["O", 0.4517, 0.9009, 0.8507], ["N", 0.7939, 0.0557, 0.8715]]}, "definitions": "The barrier for holes is the channel's valence edge less the insulator's, and that for electrons is the insulator's conduction edge less the channel's. By our own rule, the glass's valence edge passes over one filled level for every 20 anions, which in oxides usually puts it 0.2 to 0.7 eV under the highest, and with nitrogen can put it further. Its conduction edge passes over up to as many empty levels that are spread over fewer than ten atoms.", "run_times": ["r²SCAN and HSE06 on the channel's crystal (8 atoms): 8 s on 16 vCPUs (Intel Xeon).", "melt, quench and vibrations of the glass with PET-MAD, 6 runs (110 atoms): 1,644 to 1,852 s each on 4 vCPUs (AMD EPYC, Intel Xeon).", "r²SCAN relaxation of the glass in the DFT code, with no result: 1,956 s on 16 vCPUs (Intel Xeon).", "r²SCAN relaxation of the glass in the DFT code, 5 runs (110 atoms): 235 to 1,003 s each on 16 vCPUs (AMD EPYC, Intel Xeon).", "levels of the glass in the DFT code, once with HSE06 and twice with dielectric-dependent PBE0, 5 runs (110 atoms): 436 to 1,195 s each on 16 vCPUs (AMD EPYC, Intel Xeon).", "melt and quench of the insulator on the channel with PET-MAD, 10 runs (288 atoms): 1,057 to 2,010 s each on 16 vCPUs (AMD EPYC, Intel Xeon).", "r²SCAN relaxation of the stack in the DFT code, 10 runs (384 atoms): 260 to 846 s each on 16 vCPUs (AMD EPYC, Intel Xeon)."]}